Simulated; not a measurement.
{"formula": "BaIrCu2", "space_group": "R3m", "property": "Bader charges", "method": {"name": "r²SCAN, with Bader's analysis of the density", "program": "our DFT code", "known_error": "In our tests on over 100 crystals, our DFT code's and VASP's mean charges of an element differed by 0.01 e in the median, and by about 0.3 e at most, in perchlorates, where our DFT code's match a calculation with all the electrons."}, "notes": ["A Bader charge is not an oxidation state: in a salt it's usually smaller, and in an alloy it also counts how the atoms share the space.", "Our own script averages the atoms' charges, and gives any maximum of the density on a bond between two like atoms of a non-metal or metalloid to those atoms.", "Electrons between the atoms, as in an electride, count as an atom's unless the density has a maximum there.", "The values leave out spin–orbit coupling."], "structure": {"cell": {"a": 4.317, "c": 16.316}, "sites": [["Ba", "3a", 0, 0, 0], ["Ir", "3a", 0, 0, 0.1823], ["Cu", "3a", 0, 0, 0.5062], ["Cu", "3a", 0, 0, 0.82]], "relaxed_in": "r²SCAN", "starting_structure": "a calculated one from the Alexandria database"}, "values": {"mean_charges_e": {"Ba": 1.25, "Ir": -1.06, "Cu": -0.09}, "mean_basin_volumes_Å3": {"Ba": 28.8, "Ir": 25.7, "Cu": 16.6}}, "ground_state": {"method": "r²SCAN", "program": "our DFT code", "energy_above_hull_meV_per_atom": 71, "magnetic_order": "none"}, "run_times": {"this_property": ["Our DFT code, r²SCAN single point with Bader charges (4 atoms, 2,560 k-points): 64 s on 4 vCPUs (Intel Xeon)."]}}